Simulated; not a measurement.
{"subject": "Diffusion of Se along the Σ5 (210)[001] symmetric tilt boundary of Rh (fcc)", "series": ["Solutes and the host's own atoms diffusing along the Σ5 (210)[001] symmetric tilt boundary of Rh (fcc), in which the moving element changes", "Diffusion of Se along grain boundaries of Rh (fcc), in which the boundary changes", "Diffusion of Se along the Σ5 (210)[001] symmetric tilt boundary of metals, in which the host changes"], "method": "Plane-wave PAW r²SCAN, at a cutoff of 450 eV, with no spin–orbit coupling, zero-point energy, tunnelling or entropy. The periodic cell has 150 sites and one defect, 8.5 Å from its images. Its size is fixed, as are the atoms at its second boundary, 13.1 Å away. The perfect crystal's cell has 108 sites, and meshes that are about as dense. A learned potential proposed the defect's forms and the hops between them, some of several atoms at once, within about 4.5 Å of the boundary. An optimiser of ours then relaxed on r²SCAN's forces the forms that might be lowest, and the forms and saddles of the lowest routes, aiming at 0.03 eV/Å, on 5 k-points and with a Gaussian smearing of 0.25 eV. Those runs had no spin. It passed by those of the host's hops that the potential, corrected by the case's DFT results, put about 0.3 eV or more under their route's top. Hops in which atoms pass from site to site in a ring round the cell were left out. Each relaxed hop was traced from end to end, in steps that move no atom by more than about 1 Å, so a short one may have no points but its ends and its top. No frequencies were calculated. Each energy is a single point on 25 k-points, with a search for lower electronic states, extrapolated from a smearing of 0.15 eV. There the program solves a few k-points and interpolates to the rest, and the search's trials take a coarser mesh. The other methods are such single points on r²SCAN's deciding structures, on 25 k-points, scaled to their own volume of Rh: PBEsol (360 eV, lengths × 0.9943) and RPBE (360 eV, lengths × 1.0142). Lengths, charges and moments are r²SCAN's. A route is a chain of hops that carries Se on without end, at least partly along the named direction, and its migration barrier is its highest point over that defect's lowest form. A guest and its vacancy or extra atom travel together, within about half the cell's width, so routes on which they part are left out. Each activation energy counts from the lowest state in its own cell, so where the boundary binds the mover it can have a higher one than the crystal and still carry more. An activation energy adds the cost of forming that defect from the lowest state of Se in the same cell, with the host's atoms taken from or given to the perfect crystal.", "known_errors": "In random cases without a gap, a second search, twice as hard and on another potential, changed the easiest direction's value by 0.03 eV on average (2% of the mean value), and by over 0.1 eV in 4 of 32, and the other direction's by 0.02 eV on average (1% of the mean value), and by over 0.1 eV in 3 of 32. In tests, mostly of metals' grain boundaries, a new search in a cell of about twice the area changed the easiest direction's value by 0.15 eV on average (8% of the mean value), and by over 0.1 eV in 7 of 12, and the other direction's by 0.13 eV on average (6% of the mean value), and by over 0.1 eV in 3 of 11. One ordered boundary or interface at 0 K isn't a real one, which is more disordered and has many routes.", "lab_check": "This sort missed its lab check, of activation energies in metals. Differences between guests in one metal were off by 0.41 eV, or 148% of their measured size. Differences between metals' self-diffusion were off by 0.50 eV, or 54% of their measured size. Most guests' measurements are of the triple product, which includes segregation, and were compared with the route's top over the guest in the perfect crystal. The median of three of our higher-energy boundaries stood for a polycrystal. Each was taken in its easiest direction, though a real polycrystal needs the harder ones too.", "clean_boundary": {"method": "r²SCAN", "crystal": "fcc", "sigma": 5, "disorientation_deg": 36.87, "energy_J_m2": 1.457, "excess_volume_A": 0.38, "work_of_separation_J_m2": 4.15, "roomiest_hole_radius_A": 2.2, "roomiest_hole_radius_in_the_bulk_A": 1.9, "repeat_in_coincidence_cells": 1, "found_by": "A search of 1,798 trials on interatomic potentials, ranked by the learned PET-MAD, varied the grains' slide, the boundary's number of atoms and its repeat, at the crystal's composition. r²SCAN relaxed the lowest candidates, and this is the lowest of those that ended soundly, or the simplest that ties with it."}, "in_the_perfect_crystal": [{"defect": "Se on a site", "searched": {"PET-MAD": {"starts": 5, "forms": 1}, "r²SCAN": {"forms": 1}}, "forms": [{"form": "A", "Se": {"neighbours_A": {"Rh": [2.7, 2.7, 2.7, 2.71, 2.71, 2.71, 2.72, 2.72, 2.72, 2.72, 2.73, 2.73]}, "next_atom_beyond_those_A": 3.78, "Voronoi_volume_A3": 14.1, "from_the_nearest_Rh_site_A": 0.02, "Bader_charge_e": -0.11}, "over_the_lowest_form_eV": {"r²SCAN": 0.0}}], "lowest_form_over_the_lowest_state_of_Se_here_eV": {"r²SCAN": 0.0, "PBEsol": 0.0, "RPBE": 0.0}}, {"defect": "Se in place of Rh, with one Rh vacancy", "searched": {"PET-MAD": {"starts": 20, "forms": 4, "paths": 8}, "r²SCAN": {"forms": 1, "paths": 2}}, "forms": [{"form": "A", "Se": {"neighbours_A": {"Rh": [2.49, 2.5, 2.5, 2.5, 2.75, 2.76, 2.94, 2.95, 2.95, 2.95, 3.15]}, "next_atom_beyond_those_A": 3.48, "Voronoi_volume_A3": 15.9, "from_the_nearest_Rh_site_A": 0.45, "Bader_charge_e": -0.1}, "emptiest_Rh_site_before_it_was_emptied": {"neighbours_A": {"Rh": [2.69, 2.69, 2.69, 2.69, 2.69, 2.69, 2.69, 2.69, 2.69, 2.69, 2.69, 2.69]}, "next_atom_beyond_those_A": 3.8, "Voronoi_volume_A3": 13.7}, "nearest_atom_to_that_site_now_A": 2.24, "Se_to_that_A": 2.24, "over_the_lowest_form_eV": {"r²SCAN": 0.0}}], "lowest_form_over_the_lowest_state_of_Se_here_eV": {"r²SCAN": 1.18, "PBEsol": 1.47, "RPBE": 1.14}, "main_hops": [{"hop": 1, "between_forms": ["A", "A"], "atoms_that_move_A": [["Se", 1.79]], "Se_at_the_top": {"neighbours_A": {"Rh": [2.37, 2.37, 2.37, 2.37]}, "next_atom_beyond_those_A": 3.01, "Voronoi_volume_A3": 17.0, "Bader_charge_e": -0.03}, "top_over_its_two_ends_eV": {"r²SCAN": [0.27, 0.27]}, "top_over_the_lowest_form_eV": {"r²SCAN": 0.27}}, {"hop": 2, "between_forms": ["A", "A"], "atoms_that_move_A": [["Rh", 2.66]], "Rh_at_the_top": {"neighbours_A": {"Se": [2.34], "Rh": [2.49, 2.49, 2.66, 2.73, 2.74]}, "next_atom_beyond_those_A": 3.24, "Voronoi_volume_A3": 17.4, "Bader_charge_e": 0.07}, "top_over_its_two_ends_eV": {"r²SCAN": [1.44, 1.44]}, "top_over_the_lowest_form_eV": {"r²SCAN": 1.44}}], "lowest_route_in_any_direction": {"hops_in_a_repeat": 4, "repeat_A": 2.69, "highest_hop": 2, "migration_barrier_eV": {"r²SCAN": 1.44, "PBEsol": 1.56, "RPBE": 1.34}}}, {"defect": "Se as an interstitial, or on a site beside an interstitial Rh atom", "not_calculated": "The learned potential put this defect's forms, and any routes that it found, over 1 eV above another's."}], "at_the_boundary": [{"defect": "Se on a site", "searched": {"PET-MAD": {"starts": 27, "forms": 11}, "r²SCAN": {"forms": 2}}, "forms": [{"form": "A", "Se": {"height_A": 1.37, "neighbours_A": {"Rh": [2.35, 2.49, 2.51, 2.51, 2.6, 2.6, 2.61, 2.96, 3.02, 3.02]}, "next_atom_beyond_those_A": 3.51, "Voronoi_volume_A3": 14.2, "from_the_nearest_Rh_site_A": 0.14, "Bader_charge_e": -0.12}, "over_the_lowest_form_eV": {"r²SCAN": 0.0}}], "lowest_form_over_the_lowest_state_of_Se_here_eV": {"r²SCAN": 0.0, "PBEsol": 0.0, "RPBE": 0.0}}, {"defect": "Se in place of Rh, with one Rh vacancy", "searched": {"PET-MAD": {"starts": 252, "forms": 241, "paths": 1107}, "r²SCAN": {"forms": 36, "paths": 19, "further_tops_looked_at": 58}}, "forms": [{"form": "A", "Se": {"height_A": 1.3, "neighbours_A": {"Rh": [2.38, 2.41, 2.43, 2.47, 2.53]}, "next_atom_beyond_those_A": 2.88, "Voronoi_volume_A3": 16.3, "from_the_nearest_Rh_site_A": 0.65, "Bader_charge_e": -0.1}, "emptiest_Rh_site_before_it_was_emptied": {"height_A": 2.7, "neighbours_A": {"Rh": [2.58, 2.58, 2.67, 2.67, 2.68, 2.69, 2.71, 2.71, 2.71, 2.71, 2.71, 2.86]}, "next_atom_beyond_those_A": 3.77, "Voronoi_volume_A3": 13.7}, "nearest_atom_to_that_site_now_A": 2.01, "Se_to_that_A": 2.01, "over_the_lowest_form_eV": {"r²SCAN": 0.0}}, {"form": "B", "Se": {"height_A": 1.38, "neighbours_A": {"Rh": [2.38, 2.41, 2.43, 2.47, 2.54]}, "next_atom_beyond_those_A": 2.9, "Voronoi_volume_A3": 16.4, "from_the_nearest_Rh_site_A": 0.69, "Bader_charge_e": -0.1}, "emptiest_Rh_site_before_it_was_emptied": {"height_A": 2.78, "neighbours_A": {"Rh": [2.59, 2.59, 2.67, 2.67, 2.67, 2.69, 2.7, 2.71, 2.71, 2.72, 2.72, 2.88]}, "next_atom_beyond_those_A": 3.76, "Voronoi_volume_A3": 13.8}, "nearest_atom_to_that_site_now_A": 1.98, "Se_to_that_A": 1.98, "over_the_lowest_form_eV": {"r²SCAN": 0.02}}, {"form": "C", "Se": {"height_A": 1.09, "neighbours_A": {"Rh": [2.36, 2.43, 2.43, 2.44, 2.44]}, "next_atom_beyond_those_A": 3.07, "Voronoi_volume_A3": 17.1, "from_the_nearest_Rh_site_A": 0.95, "Bader_charge_e": -0.09}, "emptiest_Rh_site_before_it_was_emptied": {"height_A": 1.79, "neighbours_A": {"Rh": [2.6, 2.65, 2.65, 2.71, 2.71, 2.71, 2.73, 2.74, 2.74, 2.77, 2.77]}, "next_atom_beyond_those_A": 3.66, "Voronoi_volume_A3": 15.0}, "nearest_atom_to_that_site_now_A": 1.72, "Se_to_that_A": 1.72, "over_the_lowest_form_eV": {"r²SCAN": 0.04}}, {"form": "D", "Se": {"height_A": 1.35, "neighbours_A": {"Rh": [2.35, 2.46, 2.49, 2.52, 2.58, 2.58, 2.66, 2.88, 3.03, 3.05]}, "next_atom_beyond_those_A": 3.52, "Voronoi_volume_A3": 14.1, "from_the_nearest_Rh_site_A": 0.16, "Bader_charge_e": -0.11}, "emptiest_Rh_site_before_it_was_emptied": {"height_A": 1.15, "neighbours_A": {"Rh": [2.37, 2.58, 2.58, 2.6, 2.6, 2.65, 2.65, 2.78, 2.78, 2.85]}, "next_atom_beyond_those_A": 3.63, "Voronoi_volume_A3": 14.3}, "nearest_atom_to_that_site_now_A": 2.06, "Se_to_that_A": 4.55, "over_the_lowest_form_eV": {"r²SCAN": 0.22}}, {"form": "E", "Se": {"height_A": 0.3, "neighbours_A": {"Rh": [2.25, 2.35, 2.38, 2.38, 2.45, 2.69]}, "next_atom_beyond_those_A": 2.98, "Voronoi_volume_A3": 14.6, "from_the_nearest_Rh_site_A": 2.05, "Bader_charge_e": -0.06}, "emptiest_Rh_site_before_it_was_emptied": {"height_A": 1.22, "neighbours_A": {"Rh": [2.37, 2.59, 2.59, 2.6, 2.61, 2.64, 2.64, 2.79, 2.83, 2.83]}, "next_atom_beyond_those_A": 3.64, "Voronoi_volume_A3": 14.4}, "nearest_atom_to_that_site_now_A": 2.13, "Se_to_that_A": 2.15, "over_the_lowest_form_eV": {"r²SCAN": 0.38}}, {"form": "F", "Se": {"height_A": 0.34, "neighbours_A": {"Rh": [2.36, 2.44, 2.44]}, "next_atom_beyond_those_A": 2.85, "Voronoi_volume_A3": 18.0, "from_the_nearest_Rh_site_A": 0.78, "Bader_charge_e": -0.13}, "emptiest_Rh_site_before_it_was_emptied": {"height_A": 1.22, "neighbours_A": {"Rh": [2.37, 2.59, 2.59, 2.6, 2.61, 2.64, 2.64, 2.79, 2.83, 2.83]}, "next_atom_beyond_those_A": 3.64, "Voronoi_volume_A3": 14.4}, "nearest_atom_to_that_site_now_A": 2.01, "Se_to_that_A": 2.01, "over_the_lowest_form_eV": {"r²SCAN": 0.39}}, {"form": "G", "Se": {"height_A": 0.63, "neighbours_A": {"Rh": [2.41, 2.46, 2.49, 2.51, 2.57]}, "next_atom_beyond_those_A": 3.03, "Voronoi_volume_A3": 18.1, "from_the_nearest_Rh_site_A": 1.26, "Bader_charge_e": -0.09}, "emptiest_Rh_site_before_it_was_emptied": {"height_A": 0.03, "neighbours_A": {"Rh": [2.76, 2.76, 2.77, 2.77, 2.78, 2.78, 2.79, 2.83, 2.83, 2.85, 2.86, 2.88]}, "next_atom_beyond_those_A": 3.8, "Voronoi_volume_A3": 16.2}, "nearest_atom_to_that_site_now_A": 2.02, "Se_to_that_A": 2.02, "over_the_lowest_form_eV": {"r²SCAN": 0.71}}, {"form": "H", "Se": {"height_A": 1.27, "neighbours_A": {"Rh": [2.35, 2.47, 2.49, 2.49, 2.62, 2.62, 2.63]}, "next_atom_beyond_those_A": 2.93, "Voronoi_volume_A3": 14.5, "from_the_nearest_Rh_site_A": 0.34, "Bader_charge_e": -0.11}, "emptiest_Rh_site_before_it_was_emptied": {"height_A": 1.79, "neighbours_A": {"Rh": [2.6, 2.65, 2.65, 2.71, 2.71, 2.71, 2.73, 2.74, 2.74, 2.77, 2.77]}, "next_atom_beyond_those_A": 3.66, "Voronoi_volume_A3": 15.0}, "nearest_atom_to_that_site_now_A": 2.42, "Se_to_that_A": 3.83, "over_the_lowest_form_eV": {"r²SCAN": 0.77}}], "lowest_form_over_the_lowest_state_of_Se_here_eV": {"r²SCAN": 0.95, "PBEsol": 1.2, "RPBE": 0.92}, "main_hops": [{"hop": 1, "between_forms": ["D", "E"], "atoms_that_move_A": [["Se", 2.19], ["Rh", 1.81]], "Se_at_the_top": {"height_A": 0.79, "neighbours_A": {"Rh": [2.27, 2.28, 2.31, 2.35]}, "next_atom_beyond_those_A": 2.97, "Voronoi_volume_A3": 15.5, "Bader_charge_e": -0.04}, "top_over_its_two_ends_eV": {"r²SCAN": [0.62, 0.47]}, "top_over_the_lowest_form_eV": {"r²SCAN": 0.84}}, {"hop": 2, "between_forms": ["one that isn't listed", "H"], "atoms_that_move_A": [["Rh", 2.69], ["Se", 0.86]], "Se_at_the_top": {"height_A": 1.04, "neighbours_A": {"Rh": [2.33, 2.47, 2.48, 2.49, 2.56, 2.82, 2.87]}, "next_atom_beyond_those_A": 3.03, "Voronoi_volume_A3": 15.0, "Bader_charge_e": -0.09}, "top_over_the_lowest_form_eV": {"r²SCAN": 1.11}}, {"hop": 3, "between_forms": ["D", "H"], "atoms_that_move_A": [["Rh", 2.59]], "Rh_at_the_top": {"height_A": 1.13, "neighbours_A": {"Rh": [2.41, 2.5, 2.53, 2.59, 2.76, 2.79]}, "next_atom_beyond_those_A": 3.15, "Voronoi_volume_A3": 17.7, "Bader_charge_e": 0.03}, "top_over_its_two_ends_eV": {"r²SCAN": [0.94, 0.39]}, "top_over_the_lowest_form_eV": {"r²SCAN": 1.16}}, {"hop": 4, "between_forms": ["G", "F"], "atoms_that_move_A": [["Rh", 2.67], ["Se", 1.76]], "Se_at_the_top": {"height_A": 0.42, "neighbours_A": {"Rh": [2.4, 2.51, 2.54, 2.68, 2.7, 2.71, 2.94, 3.04]}, "next_atom_beyond_those_A": 3.21, "Voronoi_volume_A3": 16.6, "Bader_charge_e": -0.15}, "top_over_its_two_ends_eV": {"r²SCAN": [0.91, 1.23]}, "top_over_the_lowest_form_eV": {"r²SCAN": 1.62}}], "lowest_route_along_[001]": {"hops_in_a_repeat": 6, "repeat_A": {"[001]": 3.8, "[1-20]": 0.0}, "highest_hop": 3, "migration_barrier_eV": {"r²SCAN": 1.16, "PBEsol": 1.1, "RPBE": 1.01}}, "lowest_route_along_[1-20]": {"hops_in_a_repeat": 9, "repeat_A": {"[001]": 1.9, "[1-20]": 4.25}, "highest_hop": 4, "migration_barrier_eV": {"r²SCAN": 1.62, "PBEsol": 1.64, "RPBE": 1.41}}}, {"defect": "Se as an interstitial, or on a site beside an interstitial Rh atom", "searched": {"PET-MAD": {"starts": 156, "forms": 35, "paths": 537}, "r²SCAN": {"forms": 6, "paths": 7, "further_tops_looked_at": 11}}, "forms": [{"form": "A", "Se": {"height_A": 0.06, "neighbours_A": {"Rh": [2.3, 2.3, 2.44, 2.45, 2.45, 2.47, 2.47]}, "next_atom_beyond_those_A": 2.83, "Voronoi_volume_A3": 12.2, "from_the_nearest_Rh_site_A": 2.12, "Bader_charge_e": -0.08}, "over_the_lowest_form_eV": {"r²SCAN": 0.0}}, {"form": "B", "Se": {"height_A": 0.04, "neighbours_A": {"Rh": [2.27, 2.27, 2.32, 2.32, 2.37, 2.38]}, "next_atom_beyond_those_A": 3.32, "Voronoi_volume_A3": 12.9, "from_the_nearest_Rh_site_A": 1.9, "Bader_charge_e": 0.03}, "over_the_lowest_form_eV": {"r²SCAN": 0.36}}, {"form": "C", "Se": {"height_A": 1.08, "neighbours_A": {"Rh": [2.38, 2.39, 2.42, 2.48, 2.48, 2.57, 2.79, 2.94]}, "next_atom_beyond_those_A": 3.11, "Voronoi_volume_A3": 14.1, "from_the_nearest_Rh_site_A": 0.45, "Bader_charge_e": -0.09}, "Rh_atom_farthest_off_a_site": {"height_A": 0.2, "neighbours_A": {"Rh": [2.34, 2.5, 2.51, 2.55, 2.55, 2.63, 2.76, 2.84, 2.88], "Se": [2.42]}, "next_atom_beyond_those_A": 3.32, "Voronoi_volume_A3": 13.0, "from_the_nearest_Rh_site_A": 1.97}, "Se_to_that_A": 2.42, "host_atoms_well_off_their_sites": 1, "over_the_lowest_form_eV": {"r²SCAN": 0.43}}, {"form": "D", "Se": {"height_A": 0.03, "neighbours_A": {"Rh": [2.29, 2.35, 2.36, 2.38, 2.4]}, "next_atom_beyond_those_A": 3.13, "Voronoi_volume_A3": 14.9, "from_the_nearest_Rh_site_A": 0.99, "Bader_charge_e": -0.02}, "Rh_atom_farthest_off_a_site": {"height_A": 0.06, "neighbours_A": {"Se": [2.29], "Rh": [2.45, 2.46, 2.5, 2.5, 2.68, 2.68, 2.76, 2.81]}, "next_atom_beyond_those_A": 3.4, "Voronoi_volume_A3": 13.7, "from_the_nearest_Rh_site_A": 1.44}, "Se_to_that_A": 2.29, "host_atoms_well_off_their_sites": 1, "over_the_lowest_form_eV": {"r²SCAN": 0.52}}, {"form": "E", "Se": {"height_A": 0.1, "neighbours_A": {"Rh": [2.27, 2.33, 2.36, 2.36, 2.38, 2.47]}, "next_atom_beyond_those_A": 3.26, "Voronoi_volume_A3": 14.3, "from_the_nearest_Rh_site_A": 1.79, "Bader_charge_e": 0.0}, "Rh_atom_farthest_off_a_site": {"height_A": 0.23, "neighbours_A": {"Rh": [2.34, 2.46, 2.58, 2.58, 2.6, 2.67, 2.79, 2.82], "Se": [2.47]}, "next_atom_beyond_those_A": 3.06, "Voronoi_volume_A3": 14.3, "from_the_nearest_Rh_site_A": 1.91}, "Se_to_that_A": 2.47, "host_atoms_well_off_their_sites": 1, "over_the_lowest_form_eV": {"r²SCAN": 1.13}}], "lowest_form_over_the_lowest_state_of_Se_here_eV": {"r²SCAN": 0.73, "PBEsol": 0.74, "RPBE": 0.64}, "main_hops": [{"hop": 1, "between_forms": ["A", "D"], "atoms_that_move_A": [["Se", 1.7], ["Rh", 1.33]], "Se_at_the_top": {"height_A": 0.04, "neighbours_A": {"Rh": [2.25, 2.28, 2.29, 2.36, 2.37]}, "next_atom_beyond_those_A": 3.07, "Voronoi_volume_A3": 14.2, "Bader_charge_e": 0.04}, "top_over_its_two_ends_eV": {"r²SCAN": [0.55, 0.03]}, "top_over_the_lowest_form_eV": {"r²SCAN": 0.55}}, {"hop": 2, "between_forms": ["D", "D"], "atoms_that_move_A": [["Se", 1.29]], "Se_at_the_top": {"height_A": 0.1, "neighbours_A": {"Rh": [2.33, 2.4, 2.4, 2.55, 2.6, 2.76, 2.83]}, "next_atom_beyond_those_A": 3.01, "Voronoi_volume_A3": 14.9, "Bader_charge_e": -0.1}, "top_over_its_two_ends_eV": {"r²SCAN": [0.11, 0.11]}, "top_over_the_lowest_form_eV": {"r²SCAN": 0.62}}, {"hop": 3, "between_forms": ["E", "C"], "atoms_that_move_A": [["Se", 1.77]], "Se_at_the_top": {"height_A": 0.45, "neighbours_A": {"Rh": [2.27, 2.3, 2.35, 2.44, 2.46, 2.7, 2.82]}, "next_atom_beyond_those_A": 3.07, "Voronoi_volume_A3": 14.3, "Bader_charge_e": -0.05}, "top_over_its_two_ends_eV": {"r²SCAN": [0.14, 0.84]}, "top_over_the_lowest_form_eV": {"r²SCAN": 1.27}}, {"hop": 4, "between_forms": ["B", "E"], "atoms_that_move_A": [["Rh", 1.91]], "Rh_at_the_top": {"height_A": 0.7, "neighbours_A": {"Rh": [2.33, 2.41, 2.64, 2.68, 2.7, 2.94], "Se": [2.4]}, "next_atom_beyond_those_A": 2.98, "Voronoi_volume_A3": 15.4, "Bader_charge_e": 0.03}, "top_over_its_two_ends_eV": {"r²SCAN": [1.14, 0.37]}, "top_over_the_lowest_form_eV": {"r²SCAN": 1.5}}], "lowest_route_along_[001]": {"hops_in_a_repeat": 3, "repeat_A": {"[001]": 3.8, "[1-20]": 0.0}, "highest_hop": 2, "migration_barrier_eV": {"r²SCAN": 0.62, "PBEsol": 0.74, "RPBE": 0.6}}, "lowest_route_along_[1-20]": {"hops_in_a_repeat": 4, "repeat_A": {"[001]": 1.9, "[1-20]": 4.25}, "highest_hop": 4, "migration_barrier_eV": {"r²SCAN": 1.5, "PBEsol": 1.78, "RPBE": 1.39}}}], "result": {"in the perfect crystal": {"carried_in_r²SCAN_by": "Se in place of Rh, with one Rh vacancy", "activation_energy_eV": {"r²SCAN": 2.62, "PBEsol": 3.03, "RPBE": 2.49}}, "along [001]": {"carried_in_r²SCAN_by": "Se as an interstitial, or on a site beside an interstitial Rh atom", "activation_energy_eV": {"r²SCAN": 1.36, "PBEsol": 1.48, "RPBE": 1.24}}, "along [1-20]": {"carried_in_r²SCAN_by": "Se as an interstitial, or on a site beside an interstitial Rh atom", "activation_energy_eV": {"r²SCAN": 2.24, "PBEsol": 2.52, "RPBE": 2.03}}, "segregation_energy_eV_negative_if_bound": {"r²SCAN": -1.52, "PBEsol": -1.51, "RPBE": -1.35}, "easiest_top_over_the_lowest_state_in_the_perfect_crystal_eV": {"r²SCAN": -0.17, "PBEsol": -0.03, "RPBE": -0.11}, "easiest_direction_less_the_perfect_crystal_eV": {"r²SCAN": -1.27, "PBEsol": -1.55, "RPBE": -1.24}, "agreement": "The methods agree on the sign. In r²SCAN, PBEsol and RPBE the activation energy is lower along the boundary. They span 0.31 eV, or 20% of the largest.", "with_the_segregation_energy_counted": {"about": "That difference plus the segregation energy is the change in the activation energy of the flux of Se, while it's dilute and in equilibrium with the perfect crystal. A strongly bound one soon fills its sites, and then gains less.", "easiest_direction_less_the_perfect_crystal_eV": {"r²SCAN": -2.79, "PBEsol": -3.06, "RPBE": -2.6}, "agreement": "The methods agree on the sign. In r²SCAN, PBEsol and RPBE that flux has a lower activation energy along the boundary. They span 0.46 eV, or 15% of the largest."}, "log10_rates": {"about": "The common logarithm of (kT/h) exp(−E/kT), per second, with that activation energy as E. The prefactor is assumed, and entropies and correlation are left out, so it may be off by a few powers of ten.", "at_100_C": {"easiest direction": {"r²SCAN": -5.5, "PBEsol": -7.1, "RPBE": -3.9, "spread": 3.2}, "perfect crystal": {"r²SCAN": -22.5, "PBEsol": -28.0, "RPBE": -20.7, "spread": 7.3}}, "at_400_C": {"easiest direction": {"r²SCAN": 3.0, "PBEsol": 2.1, "RPBE": 3.9, "spread": 1.8}, "perfect crystal": {"r²SCAN": -6.5, "PBEsol": -9.5, "RPBE": -5.5, "spread": 4.0}}}}, "structures": {"of": "Se as an interstitial, or on a site beside an interstitial Rh atom, at the boundary, relaxed in r²SCAN", "cell_A": [[9.5016, -4.2492, 0.0], [0.0, 8.4984, 0.0], [0.0, 0.0, 26.248]], "boundary_at_z_A": 13.12, "symbols": "Rh Rh Rh Rh Rh Rh Rh Rh Rh Rh Rh Rh Rh Rh Rh Rh Rh Rh Rh Rh Rh Rh Rh Rh Rh Rh Rh Rh Rh Rh Rh Rh Rh Rh Rh Rh Rh Rh Rh Rh Rh Rh Rh Rh Rh Rh Rh Rh Rh Rh Rh Rh Rh Rh Rh Rh Rh Rh Rh Rh Rh Rh Rh Rh Rh Rh Rh Rh Rh Rh Rh Rh Rh Rh Rh Rh Rh Rh Rh Rh Rh Rh Rh Rh Rh Rh Rh Rh Rh Rh Rh Rh Rh Rh Rh Rh Rh Rh Rh Rh Rh Rh Rh Rh Rh Rh Rh Rh Rh Rh Rh Rh Rh Rh Rh Rh Rh Rh Rh Rh Rh Rh Rh Rh Rh Rh Rh Rh Rh Rh Rh Rh Rh Rh Rh Rh Rh Rh Rh Rh Rh Rh Rh Rh Rh Rh Rh Rh Rh Rh Se", "lowest_form_A": [[0.95, 2.61, 1.15], [2.85, 0.88, 1.79], [2.85, 0.83, 24.38], [0.95, 2.54, 25.02], [0.95, 0.02, 26.21], [4.75, 2.61, 1.15], [6.65, 0.88, 1.79], [6.65, 0.83, 24.38], [4.75, 2.54, 25.02], [4.75, 0.02, 26.21], [2.85, 6.86, 1.15], [4.75, 5.13, 1.79], [4.75, 5.08, 24.38], [2.85, 6.79, 25.02], [2.85, 4.27, 26.21], [8.55, 2.61, 1.15], [10.45, 0.88, 1.79], [10.45, 0.83, 24.38], [8.55, 2.54, 25.02], [8.55, 0.02, 26.21], [6.65, 6.86, 1.15], [8.55, 5.13, 1.79], [8.55, 5.08, 24.38], [6.65, 6.79, 25.02], [6.65, 4.27, 26.21], [-0.95, 3.43, 2.68], [0.95, 1.71, 3.56], [2.85, 0.02, 4.36], [-0.95, 2.57, 5.22], [0.95, 0.87, 6.1], [0.95, 3.44, 6.88], [2.85, 1.73, 7.76], [0.95, 0.03, 8.63], [0.96, 2.59, 9.4], [2.88, 0.86, 10.28], [-0.95, 3.47, 11.07], [1.08, 1.67, 11.86], [1.06, 4.33, 13.08], [1.05, 1.6, 14.33], [-0.95, 3.41, 15.1], [2.88, 0.8, 15.88], [0.96, 2.53, 16.76], [-0.95, 4.23, 17.58], [2.85, 1.67, 18.41], [0.95, 3.37, 19.29], [0.95, 0.81, 20.06], [-0.95, 2.51, 20.94], [0.95, 4.21, 21.81], [0.95, 1.65, 22.6], [-0.95, 3.38, 23.49], [2.85, 3.43, 2.68], [4.75, 1.71, 3.56], [6.65, 0.02, 4.36], [2.85, 2.57, 5.22], [4.75, 0.87, 6.09], [4.75, 3.43, 6.89], [6.66, 1.74, 7.76], [4.76, 0.03, 8.61], [4.75, 2.59, 9.43], [6.64, 0.88, 10.3], [2.88, 3.43, 11.2], [4.74, 1.7, 11.89], [4.75, 4.22, 13.09], [4.74, 1.63, 14.29], [2.87, 3.37, 14.96], [6.64, 0.83, 15.86], [4.75, 2.53, 16.74], [2.84, 4.22, 17.55], [6.66, 1.68, 18.41], [4.75, 3.37, 19.28], [4.75, 0.81, 20.07], [2.85, 2.51, 20.94], [4.75, 4.21, 21.8], [4.75, 1.65, 22.6], [2.85, 3.38, 23.49], [0.95, 7.68, 2.68], [2.85, 5.96, 3.56], [4.75, 4.27, 4.36], [0.95, 6.82, 5.22], [2.85, 5.12, 6.09], [2.85, 7.68, 6.89], [4.75, 5.98, 7.76], [2.84, 4.28, 8.61], [2.85, 6.84, 9.43], [4.72, 5.11, 10.28], [0.97, 7.64, 11.21], [2.86, 5.95, 11.89], [2.86, 8.47, 13.09], [2.86, 5.88, 14.29], [0.97, 7.58, 14.96], [4.73, 5.05, 15.88], [2.85, 6.78, 16.74], [0.95, 8.46, 17.54], [4.75, 5.92, 18.41], [2.85, 7.62, 19.28], [2.85, 5.06, 20.07], [0.95, 6.76, 20.95], [2.85, 8.46, 21.81], [2.85, 5.9, 22.6], [0.95, 7.63, 23.49], [6.65, 3.43, 2.68], [8.55, 1.71, 3.56], [10.45, 0.02, 4.36], [6.65, 2.57, 5.22], [8.55, 0.88, 6.07], [8.55, 3.43, 6.89], [10.45, 1.74, 7.76], [8.55, 0.04, 8.59], [8.55, 2.59, 9.44], [10.46, 0.88, 10.3], [6.63, 3.39, 11.21], [8.55, 1.71, 11.89], [8.55, 4.14, 13.11], [8.55, 1.65, 14.28], [6.63, 3.34, 14.96], [10.46, 0.83, 15.86], [8.55, 2.53, 16.73], [6.65, 4.22, 17.54], [10.45, 1.68, 18.41], [8.55, 3.37, 19.28], [8.55, 0.82, 20.1], [6.65, 2.51, 20.94], [8.55, 4.21, 21.81], [8.55, 1.65, 22.61], [6.65, 3.38, 23.49], [4.75, 7.68, 2.68], [6.65, 5.96, 3.56], [8.55, 4.27, 4.36], [4.75, 6.82, 5.22], [6.65, 5.12, 6.1], [6.65, 7.68, 6.88], [8.55, 5.98, 7.76], [6.65, 4.28, 8.63], [6.64, 6.84, 9.4], [8.55, 5.1, 10.29], [4.73, 7.68, 11.2], [6.53, 5.92, 11.86], [6.55, 8.58, 13.08], [6.55, 5.85, 14.32], [4.73, 7.62, 14.96], [8.55, 5.04, 15.88], [6.64, 6.78, 16.76], [4.76, 8.47, 17.55], [8.55, 5.92, 18.4], [6.65, 7.62, 19.29], [6.65, 5.06, 20.06], [4.75, 6.76, 20.94], [6.65, 8.46, 21.81], [6.65, 5.9, 22.6], [4.75, 7.63, 23.49], [-0.95, 2.33, 13.07]], "top_of_the_easiest_route_A": [[0.95, 2.61, 1.15], [2.85, 0.88, 1.79], [2.85, 0.83, 24.38], [0.95, 2.54, 25.02], [0.95, 0.02, 26.21], [4.75, 2.61, 1.15], [6.65, 0.88, 1.79], [6.65, 0.83, 24.38], [4.75, 2.54, 25.02], [4.75, 0.02, 26.21], [2.85, 6.86, 1.15], [4.75, 5.13, 1.79], [4.75, 5.08, 24.38], [2.85, 6.79, 25.02], [2.85, 4.27, 26.21], [8.55, 2.61, 1.15], [10.45, 0.88, 1.79], [10.45, 0.83, 24.38], [8.55, 2.54, 25.02], [8.55, 0.02, 26.21], [6.65, 6.86, 1.15], [8.55, 5.13, 1.79], [8.55, 5.08, 24.38], [6.65, 6.79, 25.02], [6.65, 4.27, 26.21], [-0.95, 3.44, 2.68], [0.95, 1.71, 3.56], [2.85, 0.03, 4.36], [-0.95, 2.58, 5.23], [0.95, 0.88, 6.1], [0.96, 3.44, 6.88], [2.85, 1.75, 7.77], [0.97, 0.05, 8.64], [0.94, 2.61, 9.41], [2.85, 0.9, 10.36], [-1.0, 3.47, 11.18], [0.68, 1.75, 11.86], [0.75, 1.68, 14.33], [-1.0, 3.38, 14.98], [2.85, 0.83, 15.84], [0.94, 2.53, 16.77], [-0.94, 4.21, 17.57], [2.85, 1.67, 18.4], [0.95, 3.37, 19.29], [0.95, 0.8, 20.07], [-0.95, 2.5, 20.94], [0.95, 4.21, 21.81], [0.95, 1.64, 22.6], [-0.95, 3.38, 23.49], [2.85, 3.43, 2.68], [4.75, 1.71, 3.56], [6.65, 0.03, 4.36], [2.85, 2.57, 5.23], [4.75, 0.88, 6.1], [4.75, 3.44, 6.88], [6.66, 1.74, 7.76], [4.73, 0.05, 8.64], [4.76, 2.61, 9.41], [6.68, 0.87, 10.25], [2.85, 3.42, 11.15], [5.01, 1.76, 11.86], [4.79, 4.23, 13.08], [4.96, 1.69, 14.32], [2.85, 3.31, 15.02], [6.68, 0.78, 15.9], [4.76, 2.53, 16.77], [2.85, 4.21, 17.56], [6.65, 1.66, 18.41], [4.75, 3.37, 19.29], [4.75, 0.8, 20.07], [2.85, 2.5, 20.94], [4.75, 4.21, 21.81], [4.75, 1.64, 22.6], [2.85, 3.37, 23.49], [0.95, 7.68, 2.68], [2.85, 5.96, 3.56], [4.75, 4.28, 4.36], [0.95, 6.82, 5.22], [2.85, 5.14, 6.09], [2.85, 7.69, 6.89], [4.74, 5.99, 7.77], [2.85, 4.3, 8.62], [2.85, 6.87, 9.45], [4.76, 5.12, 10.31], [0.91, 7.68, 11.2], [2.84, 5.87, 11.86], [2.85, 1.67, 13.02], [2.85, 5.72, 14.34], [0.95, 7.61, 14.93], [4.77, 5.03, 15.86], [2.85, 6.78, 16.72], [0.96, 8.46, 17.53], [4.74, 5.91, 18.4], [2.85, 7.61, 19.27], [2.85, 5.06, 20.08], [0.95, 6.75, 20.94], [2.85, 8.46, 21.8], [2.85, 5.89, 22.6], [0.95, 7.62, 23.49], [6.65, 3.44, 2.68], [8.55, 1.71, 3.56], [10.45, 0.03, 4.36], [6.65, 2.58, 5.23], [8.56, 0.88, 6.09], [8.56, 3.45, 6.89], [10.46, 1.74, 7.76], [8.56, 0.04, 8.6], [8.56, 2.6, 9.42], [10.44, 0.86, 10.31], [6.71, 3.47, 11.19], [8.54, 1.71, 11.89], [8.52, 4.23, 13.1], [8.54, 1.63, 14.28], [6.7, 3.38, 14.98], [10.43, 0.78, 15.86], [8.56, 2.52, 16.74], [6.65, 4.21, 17.57], [10.46, 1.66, 18.4], [8.56, 3.36, 19.28], [8.56, 0.8, 20.07], [6.65, 2.5, 20.94], [8.55, 4.21, 21.8], [8.55, 1.64, 22.6], [6.65, 3.37, 23.49], [4.75, 7.68, 2.68], [6.65, 5.96, 3.56], [8.55, 4.28, 4.36], [4.75, 6.82, 5.22], [6.65, 5.13, 6.09], [6.64, 7.7, 6.89], [8.54, 5.99, 7.75], [6.64, 4.29, 8.6], [6.64, 6.85, 9.42], [8.52, 5.12, 10.24], [4.78, 7.68, 11.21], [6.66, 5.96, 11.89], [6.69, 8.48, 13.1], [6.66, 5.88, 14.28], [4.76, 7.61, 14.93], [8.52, 5.03, 15.9], [6.64, 6.77, 16.74], [4.74, 8.46, 17.53], [8.55, 5.91, 18.41], [6.64, 7.61, 19.28], [6.65, 5.05, 20.07], [4.75, 6.75, 20.94], [6.65, 8.46, 21.8], [6.65, 5.89, 22.6], [4.75, 7.62, 23.49], [0.91, 4.23, 13.08], [2.89, 7.84, 13.22]]}, "run_times": ["search for forms and paths on the learned potential PET-MAD, 25 runs (107 to 151 atoms): 2 to 2,150 s each on 8 vCPUs (AMD EPYC, Intel Xeon).", "search for forms and paths on the learned potential PET-MAD, 2 runs (149 to 151 atoms): 3,512 to 5,476 s each on 16 vCPUs (AMD EPYC, Intel Xeon).", "force constants on the learned potential PET-MAD, from which DFT's optimiser starts, 25 runs (149 to 151 atoms): 41 to 265 s each on 8 vCPUs (AMD EPYC, Intel Xeon).", "r²SCAN relaxations of forms, paths and saddles in the DFT code, 31 runs (149 to 151 atoms): 15 to 150 s each on one H100.", "r²SCAN single point, with a search for lower electronic states, in the DFT code, 26 runs (107 to 151 atoms): 35 to 71 s each on one H100.", "PBEsol stresses of the perfect crystal, for its lattice, in the DFT code (1 atoms): 6 s on 16 vCPUs (AMD EPYC).", "PBEsol single point, with a search for lower electronic states, in the DFT code, 9 runs (149 to 151 atoms): 27 to 32 s each on one H100.", "RPBE stresses of the perfect crystal, for its lattice, in the DFT code (1 atoms): 5 s on 16 vCPUs (AMD EPYC).", "RPBE single point, with a search for lower electronic states, in the DFT code, 9 runs (149 to 151 atoms): 27 to 40 s each on one H100.", "r²SCAN single point, with a search for lower electronic states, in the DFT code, 2 runs (108 to 150 atoms): 39 to 61 s each on one H200.", "PBEsol single point, with a search for lower electronic states, in the DFT code (150 atoms): 33 s on one H200.", "RPBE single point, with a search for lower electronic states, in the DFT code (150 atoms): 27 s on one H200.", "r²SCAN relaxations of forms, paths and saddles in the DFT code, 4 runs (107 to 108 atoms): 264 to 1,033 s each on 8 vCPUs (AMD EPYC 9755).", "PBEsol single point, with a search for lower electronic states, in the DFT code, 4 runs (107 to 108 atoms): 139 to 460 s each on 8 vCPUs (AMD EPYC, AMD EPYC 9755).", "RPBE single point, with a search for lower electronic states, in the DFT code, 4 runs (107 to 108 atoms): 259 to 596 s each on 8 vCPUs (AMD EPYC, AMD EPYC 9755)."]}